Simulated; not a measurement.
{"formula": "K2MgV2O7", "space_group": "P4_2/mnm", "property": "band gap", "method": {"name": "HSE06, without phonons or spin–orbit coupling, but for the values that name the coupling", "program": "dft"}, "notes": ["Coordinates of k are in the reciprocal axes of the conventional cell."], "values": {"band_gap_eV": 5.32, "gap_type": "direct", "valence_top_at": "Γ", "conduction_bottom_at": "Γ", "least_direct_gap_eV": 5.32, "band_gap_with_spin_orbit_eV": 5.32}, "structure": {"cell": {"a": 8.368, "c": 11.354}, "sites": [["K", "4f", 0.1459, 0.1459, 0], ["K", "4g", 0.3189, 0.6811, 0], ["Mg", "4d", 0, 0.5, 0.25], ["V", "8j", 0.3579, 0.3579, 0.2114], ["O", "4e", 0, 0, 0.3457], ["O", "8j", 0.359, 0.359, 0.3565], ["O", "16k", 0.0891, 0.676, 0.3433]], "relaxed_in": "r²SCAN", "starting_structure": "a measured one from the Crystallography Open Database"}, "ground_state": {"method": "r²SCAN", "program": "dft", "energy_above_hull_meV_per_atom": 0, "band_gap_eV": 4.06, "magnetic_order": "none"}, "notes_on_the_results": {"notes": ["The conduction bands are as low at a point near k = (0.25, 0, 0), to within 0.01 eV.", "Spin–orbit coupling doesn't change the gap in r²SCAN on this structure, and so is taken not to change HSE06's."], "on_the_method": {"known_error": "In our tests on 35 oxides of early transition metals to which it gave over 4 eV, HSE06's gap was always wider than the measured one, mostly an edge of absorption, by 1.0 eV on average."}}, "run_times": {"this_property": ["HSE06 single point with band energies (48 atoms, 8 k-points, bands at 4 k-points): 29 s on 32 vCPUs (AMD EPYC).", "r²SCAN+SOC single point with band energies (48 atoms, 18 k-points, with a search for the band edges over many further k-points): 45 s on 16 vCPUs (AMD EPYC).", "Together these used 27 vCPU-minutes.", "Of these, the runs added for a study of the band edges with spin–orbit coupling (methods run: r²SCAN+SOC) used 12 vCPU-minutes.", "A calculation may also rest on runs that weren't added for it."]}}